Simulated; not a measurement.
{"formula": "Cs3NdTm2Se6", "space_group": "C2/m", "property": "Bader charges", "method": {"name": "r²SCAN+rVV10, with Bader's analysis of the density", "program": "our DFT code", "known_error": "In our tests on ten compounds of lanthanides with 4f in the core, our DFT code's charge on the lanthanide was 0.03 to 0.08 e higher than VASP's, and no other element's differed by more."}, "notes": ["A Bader charge is not an oxidation state: in a salt it's usually smaller, and in an alloy it also counts how the atoms share the space.", "Our own script averages the atoms' charges, and gives any maximum of the density on a bond between two like atoms of a non-metal or metalloid to those atoms.", "The remaining notes are on the crystal's structure and ground state.", "Nd and Tm are calculated as trivalent, with their 4f electrons held in the core, so those moments and levels are left out. Their PAW files are pslibrary's, regenerated with an added f projector that was set by agreement with VASP.", "Tm's empty 4f level may really lie below the conduction band, and narrow the gap.", "The gap in r²SCAN+rVV10 is usually too narrow, unless a real 4f level lies inside it."], "structure": {"cell": {"a": 7.303, "b": 12.648, "c": 8.664, "beta": 106.33}, "sites": [["Cs", "2a", 0, 0, 0], ["Cs", "4g", 0, 0.3364, 0], ["Nd", "2d", 0, 0.5, 0.5], ["Tm", "4h", 0, 0.1669, 0.5], ["Se", "4i", 0.2168, 0, 0.6858], ["Se", "8j", 0.235, 0.3274, 0.6872]], "relaxed_in": "r²SCAN+rVV10", "starting_structure": "a calculated one from the Alexandria database"}, "values": {"mean_charges_e": {"Cs": 0.77, "Nd": 1.89, "Tm": 1.92, "Se": -1.34}, "mean_basin_volumes_Å3": {"Cs": 36.7, "Nd": 20.0, "Tm": 15.5, "Se": 37.1}}, "ground_state": {"method": "r²SCAN+rVV10", "program": "our DFT code", "energy_above_hull_meV_per_atom": 6, "magnetic_order_without_4f_moments": "none"}, "run_times": {"this_property": ["Our DFT code, r²SCAN+rVV10 single point with Bader charges (12 atoms, 100 k-points): 9 s on 16 vCPUs (AMD EPYC)."]}}